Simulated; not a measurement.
{"formula": "Nb2MoGa2", "space_group": "P4/mbm", "property": "optical response and colour of a metal", "method": {"name": "r²SCAN", "program": "dft", "known_error": "In our tests on 21 metals, its reflectance near 633 nm missed the measured one by 4 percentage points in the median, but by 19 to 28 in copper, TiN and AuAl₂, and in an earlier test by 38 in VN."}, "notes": ["The spectrum is that of independent particles, without local fields or spin–orbit coupling. The free electrons' damping isn't calculated, but taken as 0.1 eV. The transitions between bands are smeared by 0.1 eV, and their lifetimes, which would smooth peaks and dips, are left out.", "A reflectance is a flat surface's at normal incidence, and the colour is that of its mirror reflection in daylight. They and ε are means over polarisations. The film is free-standing and has that mean ε, and the sunlight is AM1.5G. The sphere is far smaller than the wavelength, and a value for a range is a mean over photon energy.", "The lowest plasmon is taken as the first energy at which ε₁ rises through zero with an ε₂ under 2, or under 5 if that zero is sharp. The strongest peak of energy loss can lie far higher. Over 8 eV ε₁ often grazes zero, so the plasmon can be many eV wide, and another zero could have counted. Its energy hasn't been tested against measurement."], "values": {"unscreened_plasma_energy_of_free_electrons_eV": 2.46, "least_unscreened_plasma_energy_over_polarisations_eV": 2.18, "polarisation_of_plasmon_and_onset": "across c", "lowest_plasmon_eV": 19.53, "interband_onset_eV": null, "reflectance_percent": {"450 nm": 53, "550 nm": 52, "633 nm": 53, "650 nm": 52}, "permittivity_at_633_nm": {"ε1": 7.8, "ε2": 25}, "interband_ε2": {"0.5 eV": 93, "0.75 eV": 53, "1 eV": 39, "1.25 eV": 31, "1.5 eV": 23, "2 eV": 25, "3 eV": 20, "5 eV": 11}, "colour_CIELAB": {"L*": 77, "a*": 2, "b*": 0, "C*": 2}, "sunlight_absorbed_by_an_opaque_piece_percent": 44, "daylight_through_a_10_nm_film_percent": 20, "width_of_hyperbolic_range_eV": 0.0, "absorption_of_a_small_sphere_in_water_um2_per_um3": {"400 to 700 nm": 11, "700 to 1350 nm": 4.9}, "mean_interband_ε2_from_800_to_2500_nm": 44}, "structure": {"cell": {"a": 6.763, "c": 3.531}, "sites": [["Nb", "4g", 0.1746, 0.6746, 0], ["Mo", "2b", 0, 0, 0.5], ["Ga", "4h", 0.372, 0.872, 0.5]], "relaxed_in": "r²SCAN", "starting_structure": "a calculated one from the Alexandria database"}, "ground_state": {"method": "r²SCAN", "program": "dft", "energy_above_hull_meV_per_atom": 32, "magnetic_order": "none"}, "notes_on_the_results": {"notes": ["The free electrons' plasma energy is 2.46 eV (2.6 across c and 2.2 along c). The plasmon is given for light polarised across c, where the crystal conducts best. That polarisation's ε₁ first rises through zero at 0.20 eV, but with an ε₂ of 180 that is too damped to count as a plasmon. The lowest zero that is sharp, or has little loss, is the plasmon at 19.53 eV. By axis, the lowest plasmons are: none under 8 eV (a zero at 0.20 eV is too damped) across c and 6.90 eV (a zero at 0.19 eV is too damped) along c.", "For light polarised across c, the ε₂ of the transitions between bands is already over 1 at 0.3 eV, the lowest energy that is looked at, so no onset is given. A clear window, in which it stays under 1 just above the plasmon, is looked for only where the plasmon lies under 5 eV.", "At 633 nm, depending on the polarisation, it reflects 55% across c and 51% along c, a contrast of 4 points.", "The absorption of a small sphere of it in water has no strong, clear peak between 0.5 and 5 eV, but rises to 48 μm² per μm³ by 5 eV. The sphere's plasmon needs ε₁ near −3.5 and a small ε₂.", "From 0.51 eV to 1.23 eV, ε₁ is negative for one polarisation and positive for another, and that is the widest of several such stretches. But to count as hyperbolic it has to be larger in size than ε₂ in both, and no such range is 0.05 eV wide. Within that stretch it comes nearest at 0.77 eV, where ε is −15 + 57i across c and 11 + 41i along c."]}, "run_times": {"this_property": ["r²SCAN single point with independent-particle optics (10 atoms, 384 k-points, 96-point k-mesh for the optics, 149 bands, k·p interpolation between the k-points): 66 s on 4 vCPUs (AMD EPYC)."]}}